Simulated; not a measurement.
{"formula": "Eu(HF)(BF4)2F", "space_group": "P2_1/m", "property": "orbital make-up of the electronic states", "method": {"name": "r²SCAN, with Löwdin's projections of the states", "program": "our DFT code", "known_error": "In our tests on 61 crystals, our DFT code and VASP agreed within 0.05 eV on a centre and 1 point on a share nine times in ten, but another choice of orbitals often changes a share by 10 to 60% of itself, and typically moves a centre by 0.1 eV, or by 0.3 for an early metal's d and 0.7 for a metal's p."}, "notes": ["Our DFT code projects the states on free atoms' orbitals, made orthogonal by Löwdin's method, and our own script averages over energy, so counts and shares are approximate.", "A shell's centre is the mean energy of the middle 80% of its filled states, over all its element's atoms, and its marks are the means around their 10% and 90% points. Its count includes its share of the bonds, so a formally empty shell has one too.", "What a shell has below the lowest energy that is counted, as in the 2s bands of N, O and F, is left out, so its count can be short.", "Energies are from the valence-band top, and states are counted down to −12 eV. A shell may have gaps between its marks, so its centre is a mean and needn't be a level. Weight in a distant band can pull a mark far out, and the centre too.", "The shares of the highest filled and the lowest empty state are means over any states that are degenerate with them. Those within 0.3 eV can differ, since a flatter band nearby can outweigh that state.", "The rest of the states lies in shells that aren't named, such as most elements' outer s, or in no orbital, as between the atoms. Most metals' empty p shells aren't projected on, so their neighbours' counts and shares take in part of that weight.", "The d shell of Eu is wide enough to take in part of the neighbours' states, so its weight in the filled states can be too high.", "These states are calculated without spin–orbit coupling, which would split Eu 4f.", "The remaining notes are on the crystal's structure and ground state.", "r²SCAN puts Eu's filled 4f levels too high, which narrows the gap of a compound of divalent Eu or closes it, and its volume can be 5% too small. It also binds trivalent Eu too weakly, by about 0.6 eV for each Eu atom beyond its usual error, in our test against measurement.", "Beside the open 4f shell of trivalent Ce, Eu or Yb, the gap in r²SCAN usually opens at the 4f levels, and was 4 to 8 times too narrow in our tests on five oxides.", "r²SCAN can choose the wrong magnetic order, or give one to a crystal that really has none."], "caution": "The crystal's structure or ground state is in some doubt; see the notes after the results.", "structure": {"cell": {"a": 7.063, "b": 5.773, "c": 8.676, "beta": 113.14}, "sites": [["Eu", "2e", 0.2317, 0.25, 0.155], ["B", "2e", 0.4208, 0.25, 0.8098], ["B", "2e", 0.7403, 0.25, 0.5498], ["H", "2e", 0.9397, 0.25, 0.3544], ["F", "2a", 0, 0, 0], ["F", "2e", 0.2756, 0.25, 0.8842], ["F", "2e", 0.3301, 0.25, 0.6401], ["F", "2e", 0.5692, 0.25, 0.3975], ["F", "2e", 0.9198, 0.25, 0.5199], ["F", "2e", 0.9421, 0.25, 0.2444], ["F", "4f", 0.2631, 0.5527, 0.3567], ["F", "4f", 0.4507, 0.5521, 0.1315]], "relaxed_in": "r²SCAN", "starting_structure": "a guess, made by putting other elements into another crystal's structure, and relaxing or resizing it with learned potentials"}, "values": {"filled_shells": {"Eu 5d": {"electrons_per_atom": 0.9, "centre_eV": -3.54, "lower_mark_eV": -6.3, "upper_mark_eV": -1.7}, "Eu 4f": {"electrons_per_atom": 6.1, "centre_eV": -0.65, "lower_mark_eV": -1.8, "upper_mark_eV": -0.1}, "B 2p": {"electrons_per_atom": 0.8, "centre_eV": -5.25, "lower_mark_eV": -6.0, "upper_mark_eV": -3.8}, "H 1s": {"electrons_per_atom": 0.3, "centre_eV": -6.37, "lower_mark_eV": -7.3, "upper_mark_eV": -5.0}, "F 2p": {"electrons_per_atom": 5.5, "centre_eV": -2.76, "lower_mark_eV": -5.9, "upper_mark_eV": -1.1}}, "shares_within_0.3_eV_of_the_valence_band_top_percent": {"Eu 4f": 92, "F 2p": 7, "the rest": 1}, "shares_within_0.3_eV_of_the_conduction_band_bottom_percent": {"Eu 4f": 94, "F 2p": 5, "Eu 5d": 1, "the rest": 1}, "shares_of_the_highest_filled_state_percent": {"Eu 4f": 84, "F 2p": 14, "Eu 5d": 1, "the rest": 1}, "shares_of_the_lowest_empty_state_percent": {"Eu 4f": 97, "F 2p": 2, "the rest": 1}, "other_spins_edge_below_the_valence_band_top_eV": 0.78, "other_spins_edge_above_the_conduction_band_bottom_eV": 3.77, "top_and_bottom_have_opposite_spins": false}, "ground_state": {"method": "r²SCAN", "program": "our DFT code", "energy_above_hull_meV_per_atom": 0, "magnetic_order": "ferromagnetic", "kind_of_order_is_decided_in_this_method": false}, "notes_on_the_results": {"notes": ["The remaining notes are on the crystal's structure and ground state.", "Its Eu has a moment of about 6 μB, which marks it as trivalent, or nearly so. The real trivalent ion has no moment in its ground state, since its orbital moment, which is left out here, cancels its spin. r²SCAN also puts its one empty majority-spin 4f level at or just above the Fermi level, which closes any real gap or makes it far too narrow.", "The magnetic order is undecided, since the lowest states are too close to rank with confidence."]}, "run_times": {"this_property": ["Our DFT code, r²SCAN single point with density of states (28 atoms, 100 k-points, 630-point k-mesh for the density of states, spin-polarised): 93 s on 16 vCPUs (AMD EPYC)."]}}